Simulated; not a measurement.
{"formula": "P4ON6", "space_group": "Pnnm", "property": "point defect", "of": {"defect": "N on O's site"}, "method": {"name": "HSE06 supercell at one k-point, with the atoms held where r²SCAN left them after a search in PBEsol, and corrected for its size", "program": "VASP 6.6.1, with our DFT code for the band gap and the permittivities, and pydefect 0.10.1 for the correction", "known_error": "This sort of defect wasn't checked systematically, but donors' levels deeper than 0.1 eV were 0.3 eV from measured ones on average, and anion vacancies' 0.5 eV."}, "notes": ["Charges from +3 to −1 were calculated, in a supercell of 88 atoms whose images lie 11.5 Å apart. There, at one mean-value k-point, away from Γ, VASP relaxed 16 defect structures with PBEsol, and then, with r²SCAN, the best at each charge that the defect held. A relaxation stops, often at its first step in the second functional, once it is predicted to gain under 4 meV more in the first or 8 meV in the second, and that gain is counted. One that runs out of steps may have up to 50 meV left. The size correction (after Kumagai and Oba) uses a static permittivity of 6.0 to 7.6 by axis.", "Only the nearest neighbours are listed, so longer bonds may be left out.", "The remaining notes are on the crystal's structure and ground state.", "The gap in r²SCAN is typically 20 to 30% too narrow, by our tests."], "caution": "Some of these results are doubtful; see the notes after them.", "values": {"host_band_gap_eV": 6.02, "stable_charges": [0, -1], "transition_levels": [{"charges": "0/-1", "above_valence_band_eV": 1.33, "below_conduction_band_eV": 4.69}]}, "structure": {"cell": {"a": 6.115, "b": 6.859, "c": 6.839}, "sites": [["P", "4e", 0, 0, 0.1859], ["P", "4g", 0.2057, 0.36, 0], ["O", "2c", 0, 0.5, 0], ["N", "4g", 0.1021, 0.137, 0], ["N", "8h", 0.1754, 0.8795, 0.2986]], "relaxed_in": "r²SCAN", "starting_structure": "a calculated one from the Materials Project"}, "ground_state": {"method": "r²SCAN", "program": "our DFT code", "energy_above_hull_meV_per_atom": 0, "magnetic_order": "none"}, "notes_on_the_results": {"notes": ["VASP then ran HSE06 on three of the defect's structures and on the perfect cell, with the atoms held. Those are the states that were stable in r²SCAN or might become so, and the hybrid hasn't tested any other charge. The valence-band top is the perfect cell's highest level, moved by r²SCAN's step from its k-point to the true top, and the gap of 6.0 eV is HSE06's by our DFT code.", "As the Fermi level rises through the gap, the defect's charge goes from 0 to −1. (0/−1) lies 1.33 eV above the valence-band top and 4.69 eV below the conduction-band bottom. No positive state was found to be stable in the gap (though the crossing (+1/0) lies only 0.27 eV inside the valence band).", "Counting from the valence-band top, the study from r²SCAN's energies, in the same gap, has (+1/0) at 0.37 eV; (0/−1) at 1.54 eV.", "At a charge of −1, it has 2 P at 1.54 Å, where O had 2 P at 1.58 Å, and lies 0.3 Å off the site. At a charge of 0, with one unpaired electron and 50% of the atoms' spin on one N, it has 2 P at 1.58 Å, where O had 2 P at 1.58 Å.", "At a charge of +1, HSE06 leaves a force of 1.1 eV/Å, net of any in the perfect cell, on an atom of a localised state that misses being stable by 0.27 eV, so that state might gain up to some tenths of an eV by relaxing.", "HSE06 often makes so wide a gap too narrow, by a few tenths of an eV or, in the widest, by over 2 eV, so levels may lie further from one edge or both than is given, and one just inside the true gap may be missed."]}, "run_times": {"this_property": ["Our DFT code, r²SCAN single point (22 atoms, 36 k-points): 8 s on 4 vCPUs (AMD EPYC).", "Our DFT code, HSE06 single point with band energies (22 atoms, 3×3×3 k-mesh, bands at 7 k-points): 84 s on 16 vCPUs (AMD EPYC).", "Our DFT code, r²SCAN single point with band energies (22 atoms, 90 k-points, bands at 4 k-points): 13 s on 4 vCPUs (AMD EPYC).", "Our DFT code, r²SCAN DFPT Γ-point phonons, permittivity and Born charges with their ground state (22 atoms, 36 k-points, further k-points of its own for the field's response): 30 s on 16 vCPUs (AMD EPYC).", "pydefect, finite-size charge corrections, 18 runs: 2 to 3 s each on 4 vCPUs (AMD EPYC), summing to 38 s.", "Its runs, timed or not, include those on the perfect crystal, and the semilocal search for the defect's structures."]}}